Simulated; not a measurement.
{"formula": "InPuSn2Br8", "space_group": "P-1", "property": "Bader charges", "method": {"name": "r²SCAN+U (U = 1 eV on Pu), with Bader's analysis of the density", "program": "our DFT code", "known_error": "In our tests on over 100 crystals, our DFT code's and VASP's mean charges of an element differed by 0.01 e in the median, and by about 0.3 e at most, in perchlorates, where our DFT code's match a calculation with all the electrons."}, "notes": ["Sites are numbered by element in the order of the structure's list, and are given only where an element's atoms differ by 0.05 e or more.", "A Bader charge is not an oxidation state: in a salt it's usually smaller, and in an alloy it also counts how the atoms share the space.", "Our own script averages the atoms' charges, and gives any maximum of the density on a bond between two like atoms of a non-metal or metalloid to those atoms.", "The values leave out spin–orbit coupling.", "The remaining notes are on the crystal's structure and ground state.", "An order of f orbitals can distort a crystal far more here than it really does.", "r²SCAN+U can choose the wrong magnetic order, or give one to a crystal that really has none."], "caution": "The crystal's structure or ground state is in some doubt; see the notes after the results.", "structure": {"cell": {"a": 6.663, "b": 7.193, "c": 9.379, "alpha": 86.19, "beta": 88.01, "gamma": 89.04}, "sites": [["In", "1a", 0, 0, 0], ["Pu", "1b", 0, 0, 0.5], ["Sn", "2i", 0.497, 0.5086, 0.755], ["Br", "2i", 0.2338, 0.8307, 0.2768], ["Br", "2i", 0.2446, 0.3326, 0.4695], ["Br", "2i", 0.2608, 0.8642, 0.725], ["Br", "2i", 0.2646, 0.3656, 0.0471]], "relaxed_in": "r²SCAN+U (U = 1 eV on Pu)", "starting_structure": "a calculated one from the Alexandria database"}, "values": {"mean_charges_e": {"In": 0.77, "Pu": 1.95, "Sn": 1.21, "Br": -0.64}, "charges_of_unlike_sites_e": {"Br1": -0.67, "Br2": -0.64, "Br3": -0.66, "Br4": -0.61}, "mean_basin_volumes_Å3": {"In": 32.1, "Pu": 21.9, "Sn": 26.4, "Br": 40.8}}, "ground_state": {"method": "r²SCAN+U", "program": "our DFT code", "energy_above_hull_meV_per_atom": 41, "magnetic_order": "ferromagnetic", "kind_of_order_is_decided_in_this_method": false}, "notes_on_the_results": {"notes": ["The basins leave out 3% of the cell, where the density is under 0.001 electrons per bohr³.", "The remaining notes are on the crystal's structure and ground state.", "The crystal's relaxation moved far from the starting structure.", "The crystal's relaxation began in space group P2/m with 12 atoms in the primitive cell, and didn't keep that symmetry.", "The ground state's moments on plutonium are the spins alone, without the orbital moments that spin–orbit coupling brings. The real moments on plutonium, and their order, may be quite different, or they may vanish.", "The magnetic order is undecided, since the lowest states are too close to rank with confidence.", "The gap depends on the order: in r²SCAN+U and on the same k-points, another state, with opposed spins and no net moment, has a gap that is 0.06 eV wider."]}, "run_times": {"this_property": ["Our DFT code, r²SCAN+U single point with Bader charges (12 atoms, 96 k-points, spin-polarised): 70 s on 16 vCPUs (Intel Xeon)."]}}